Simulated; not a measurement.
{"formula": "FrSbTeO6", "space_group": "Imma", "property": "relaxed structure and formation energy", "method": {"name": "r²SCAN", "program": "our DFT code", "known_error": "On oxides and halides in our tests, it missed measured formation enthalpies by 0.07 eV per atom and volumes by 1% on average."}, "notes": ["A learned potential took the relaxation's first steps, and DFT finished it. No distortion of lower symmetry was looked for, except any that an order of spins or orbitals brings, so the crystal may be unstable against one.", "The values with spin–orbit coupling rest on a further run, with no atom moved. All the others leave it out. In our tests on six compounds, our DFT code and VASP differed by 0.01 eV per atom on average in the coupling's effect on the formation energy.", "The hull is built from a list of measured and predicted phases of these elements, in the same method. Most of those were relaxed by a learned potential and then loosely by DFT, which in a few left the potential's cell as it was.", "A label such as O1 counts that element's sites, in the structure's order.", "Rough estimates, from structures that learned potentials relaxed, put some other structures of this formula higher, and DFT didn't calculate them.", "Nearly all the compounds of Fr from which the hull is built are copies of like elements' compounds, so a missing competing phase is likelier than usual.", "Francium has no stable isotope, so this crystal is radioactive.", "The gap in r²SCAN is typically 20 to 30% too narrow, by our tests."], "values": {"formation_energy_eV_per_atom": -1.504, "energy_above_hull_meV_per_atom": 0, "band_gap_eV": 1.49, "gap_is_direct": false, "least_direct_gap_eV": 1.87, "density_g_per_cm3": 6.98, "volume_Å3_per_atom": 15.03, "magnetic_order": "none", "formation_energy_with_spin_orbit_eV_per_atom": -1.491, "band_gap_with_spin_orbit_eV": 1.49, "least_direct_gap_with_spin_orbit_eV": 1.88, "dimensions_of_bonding": 3, "is_polar": false, "nearest_neighbours_Å": {"Te–O": 1.91, "Sb–O": 1.95, "Fr–O": 3.11}, "neighbours": {"Fr": "6 O (1 at 3.11, 4 at 3.13 and 1 at 3.16 Å) [FrO₆ octahedron; 12 more O at 3.66 to 3.68 Å]", "Sb": "6 O (2 at 1.95 and 4 at 1.99 Å) [SbO₆ octahedron]", "Te": "6 O (4 at 1.91 and 2 at 1.95 Å) [TeO₆ octahedron]", "O1": "2 Sb at 1.95 Å (136° apart) and 1 Fr at 3.11 Å", "O2": "2 Te at 1.95 Å (138° apart) and 1 Fr at 3.16 Å", "O3": "1 Te at 1.91 Å, 1 Sb at 1.99 Å (Te–O–Sb 137°) and 1 Fr at 3.13 Å"}, "shortest_distances_of_other_pairs_Å": {"Sb–Sb": 3.62}, "lowest_mixture_of_other_formulas": [{"formula": "FrTe2O6", "space_group": "R-3m", "share_of_atoms": 0.5, "formation_energy_eV_per_atom": -1.271, "structure_is_by_analogy": true}, {"formula": "Fr2Sb4O11", "space_group": "C2/m", "share_of_atoms": 0.472, "formation_energy_eV_per_atom": -1.664, "structure_is_by_analogy": true}, {"formula": "O2", "space_group": "C2/m", "share_of_atoms": 0.028, "formation_energy_eV_per_atom": -0.028, "structure_is_from": "the Materials Project"}], "energy_above_that_mixture_meV_per_atom": -82}, "structure": {"cell": {"a": 7.234, "b": 7.275, "c": 10.278}, "sites": [["Fr", "4e", 0, 0.25, 0.6242], ["Sb", "4c", 0.25, 0.25, 0.25], ["Te", "4a", 0, 0, 0], ["O", "4e", 0, 0.25, 0.3214], ["O", "4e", 0, 0.25, 0.9321], ["O", "16j", 0.1913, 0.052, 0.1227]], "relaxed_in": "r²SCAN", "before_relaxation": {"source": "a guess, made by putting other elements into another crystal's structure, with its cell estimated from like compounds, by learned potentials and a fit to DFT's volumes", "space_group": "Imma", "cell": {"a": 7.296, "b": 7.36, "c": 10.383}, "sites": [["Fr", "4e", 0, 0.25, 0.6229], ["Sb", "4c", 0.25, 0.25, 0.25], ["Te", "4a", 0, 0, 0], ["O", "4e", 0, 0.25, 0.3221], ["O", "4e", 0, 0.25, 0.9305], ["O", "16j", 0.193, 0.0516, 0.1226]]}}, "notes_on_the_results": {"notes": ["Through its 6 O, Sb shares corners with 2 Sb (Sb–O–Sb 136°) and 4 Te. Through its 6 O, Te shares corners with 4 Sb and 2 Te (Te–O–Te 138°). That count leaves out Fr.", "The formation energy is relative to bcc Fr (a calculated form, as the solid has never been made), rhombohedral Sb, trigonal Te and O₂ molecules.", "The relaxed crystal is itself among the listed phases, one built by analogy with a form of CsSbTeO₆.", "No moments survive from a start with parallel spins.", "The band gap is indirect, from a point near k = (0.62, 0.01, 0) to Γ. The least direct gap lies at Γ. Here k is in the reciprocal axes of the conventional cell."]}, "run_times": {"relaxation_and_ground_state": ["The learned potential PET-MAD, first guess at the structure, which DFT may not use (18 atoms): 16 s on 4 vCPUs (AMD EPYC).", "Our DFT code, r²SCAN single point, 3 runs (18 atoms): from 14 s (3×3×3 k-mesh) to 64 s (45 k-points, spin-polarised) on 4 vCPUs (Intel Xeon), summing to 2.0 min.", "Our DFT code, r²SCAN relaxation (18 atoms, 45 k-points, 6 steps): 21 s on 16 vCPUs (Intel Xeon).", "Our DFT code, r²SCAN single point with band energies (18 atoms, 48 k-points, bands at 55 k-points): 12 s on 16 vCPUs (Intel Xeon).", "Our DFT code, r²SCAN single point with band energies, 3 runs (18 atoms, 48 k-points): from 29 s to 42 s (both of those: bands at 15 k-points) on 4 vCPUs (Intel Xeon), summing to 1.8 min.", "Our DFT code, r²SCAN+SOC single point with band energies (18 atoms, 3×3×3 k-mesh, bands at 12 k-points): 65 s on 16 vCPUs (Intel Xeon).", "Together these used 42 vCPU-minutes."]}}